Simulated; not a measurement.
{"formula": "Li(NH3)I", "space_group": "Cmc2_1", "property": "dielectric response", "method": {"name": "r²SCAN perturbation theory for the field, and r²SCAN+rVV10 finite displacements for the vibrations, at 0 K", "program": "dft", "known_error": "In our tests against measurements, in r²SCAN, electronic permittivities of main-group and closed-shell compounds were typically 4% too high (65 crystals), but no tested crystal was molecular or hydrogen-bonded."}, "notes": ["Harmonic stretches of bonds to H lie several per cent above the real ones.", "The indices and the reflectance, at normal incidence, hold well below the gap and above the vibrations, and the polarisability is by Clausius and Mossotti's relation. A single permittivity is a mean over directions, and the single index and the reflectance follow from the mean electronic permittivity. The principal indices are listed lowest first, and the birefringence is their spread.", "Tensors have x along a and y in the plane of a and b, and a Born tensor is that of the atom at its site's listed position, with a row for each direction of the field. An element's sites are numbered in the structure's order.", "The listed frequencies are harmonic, at Γ and transverse, with each degenerate set given once. Stability away from Γ wasn't calculated.", "The values leave out spin–orbit coupling.", "The remaining notes are on the crystal's structure and ground state.", "The gap in r²SCAN+rVV10 is typically 20 to 30% too narrow, by our tests.", "With spin–orbit coupling a gap in r²SCAN+rVV10 is usually too narrow, so it needn't be nearer the real one than the gap without."], "caution": "Some of these results are doubtful; see the notes after them.", "structure": {"cell": {"a": 4.523, "b": 14.207, "c": 5.894}, "sites": [["Li", "4a", 0, 0.1739, 0], ["N", "4a", 0, 0.0726, 0.235], ["H", "4a", 0, 0.1023, 0.3921], ["H", "8b", 0.179, 0.0292, 0.2305], ["I", "4a", 0, 0.3468, 0.2243]], "relaxed_in": "r²SCAN+rVV10", "starting_structure": "a calculated one from the Materials Project"}, "values": {"static_permittivity": null, "electronic_permittivity": 2.78, "ionic_permittivity": null, "refractive_index": 1.67, "principal_refractive_indices": [1.644, 1.671, 1.691], "birefringence": 0.047, "reflectance_below_the_gap": 0.063, "electronic_polarisability_Å3_per_formula_unit": 8.43, "static_permittivity_tensor": null, "electronic_permittivity_tensor": [[2.86, 0, 0], [0, 2.79, 0], [0, 0, 2.7]], "born_charges_e": [{"site": "Li", "mean": 1.01, "tensor": [[1.1, 0, 0], [0, 0.93, 0.17], [0, 0.19, 1.0]]}, {"site": "N", "mean": -0.84, "tensor": [[-0.74, 0, 0], [0, -0.97, 0.05], [0, 0.04, -0.83]]}, {"site": "H1", "mean": 0.29, "tensor": [[0.35, 0, 0], [0, 0.32, -0.01], [0, 0.06, 0.21]]}, {"site": "H2", "mean": 0.29, "tensor": [[0.24, -0.02, -0.06], [-0.06, 0.37, 0.02], [-0.03, -0.02, 0.27]]}, {"site": "I", "mean": -1.04, "tensor": [[-1.19, 0, 0], [0, -1.02, -0.05], [0, -0.05, -0.92]]}], "infrared_active_frequencies_cm-1": [50, 55, 82, 115, 122, 135, 138, 145, 226, 249, 270, 434, 488, 488, 491, 519, 1192, 1228, 1615, 1650, 1669, 3414, 3416, 3512, 3525, 3527], "permittivity_that_each_adds": null, "other_optical_frequencies_cm-1": [43, 48, 112, 225, 462, 1633, 3512], "highest_polar_longitudinal_frequency_cm-1": 3530}, "ground_state": {"method": "r²SCAN+rVV10", "program": "dft", "energy_above_hull_meV_per_atom": 0, "magnetic_order": "none"}, "notes_on_the_results": {"notes": ["Light that passes straight through the layers has indices of 1.644 and 1.691, which differ by 0.047.", "The static permittivity is too unsure to count as a result. It rests on a polar vibration so soft, at 82 cm⁻¹, that a small error in the forces would change it by more than a fifth. As calculated, the static permittivity would be 5.88 along a, 4.22 along b and 4.02 along c, with a mean of 4.71. The polar vibrations' mean frequency, weighted by what each adds and taken over inverse squares, is only roughly 135 cm⁻¹. That leaves out those under 82 cm⁻¹, which together add only 0.03.", "The lowest optical vibration's kinetic energy is 91% H, and the highest one's 92% H.", "The lowest vibration at Γ, at 43 cm⁻¹, is too near zero to tell whether the crystal would distort.", "The remaining notes are on the crystal's structure and ground state.", "The crystal's relaxation began in space group P2_1 with 12 atoms in the primitive cell, and ended within 0.03 Å of the higher symmetry of space group Cmc2_1."]}, "run_times": {"this_property": ["r²SCAN+rVV10 finite-difference Γ-point phonons with their ground state (12 atoms, 54 k-points): 75 s on 16 vCPUs (Intel Xeon).", "r²SCAN DFPT permittivity and Born charges with their ground state (12 atoms, 54 k-points, further k-points of its own for the field's response): 9 s on 16 vCPUs (AMD EPYC).", "Together these used 22 vCPU-minutes."]}}